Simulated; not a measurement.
{"formula": "WGe2", "space_group": "I4/mmm", "property": "Seebeck coefficient against doping and temperature", "of": {"carriers": "electrons"}, "method": {"name": "Boltzmann equation at a constant relaxation time, on HSE06's bands with spin–orbit coupling, as our own script fitted them to its levels and r²SCAN's", "program": "The DFT code and BoltzTraP2 26.3.1", "known_error": "In our tests on five undoped semimetals at 300 K, it had the wrong sign in two, and missed the measured coefficients by 8 to 79 μV/K, while it gave another, Fe₂VAl, a false gap of about 1 eV. In later tests with the DFT code on ScAs and WSi₂, whose bands overlap by over 1 eV, it had the right signs, and missed their small coefficients by up to 7 μV/K. Our only test on a doped crystal whose bands overlap by over 0.1 eV in r²SCAN was Cu₃SbSe₄, which is really a semiconductor, and there it missed measured coefficients by up to 370 μV/K."}, "notes": ["Each mass is that of one parabolic band with as many electrons and the same conductivity or Seebeck coefficient. Those are of the electrons alone, and count the undoped crystal's own among them.", "The values without an axis are for grains of all orientations side by side.", "While one sign of carrier conducts, the coefficient depends on how the relaxation time changes with energy, and not on its length. The second set of values has scattering in proportion to the density of states, which in doped crystals missed measurements by more, nearly always falling short, and sometimes had the wrong sign. Among undoped semimetals it had the measured sign in CoSi, NbP, NbAs, TaAs and ScAs, but on r²SCAN's bands not in Fe₂VAl.", "Doping only moves the Fermi level in the static crystal's bands, which is crude at 10²¹ per cm³. Phonon drag and polarons are left out, and whether the crystal can be so doped or so heated isn't calculated.", "The remaining notes are on the crystal's structure and ground state.", "The measured crystal that matches it was made under high pressure, and may be only metastable at normal pressure.", "A real form can lie above another if it is made at high pressure or temperature. DFT can also misrank two forms, as r²SCAN puts rutile above anatase, and hcp Co above bcc."], "caution": "Some of these results are doubtful; see the notes after them.", "structure": {"cell": {"a": 3.323, "c": 8.179}, "sites": [["W", "2a", 0, 0, 0], ["Ge", "4e", 0, 0, 0.3377]], "relaxed_in": "r²SCAN", "starting_structure": "a calculated one from the Materials Project"}, "values": {"net_doping_per_cm3": [1e+18, 1e+19, 1e+20, 1e+21], "seebeck_coefficient_microvolt_per_K": {"300 K": [-6, -7, -7, -20], "600 K": [-13, -13, -16, -34], "900 K": [-19, -19, -22, -42]}, "seebeck_coefficient_with_scattering_by_density_of_states_microvolt_per_K": {"300 K": [3, 3, 7, 18], "600 K": [-5, -4, 0, 11], "900 K": [-13, -12, -10, -3]}, "seebeck_coefficient_by_axis_microvolt_per_K": {"a": {"300 K": [4, 4, 3, -4], "600 K": [10, 10, 8, -8], "900 K": [17, 17, 15, -8]}, "c": {"300 K": [-21, -22, -22, -34], "600 K": [-47, -47, -49, -57], "900 K": [-69, -69, -70, -74]}}, "conductivity_over_relaxation_time_1e18_per_ohm_m_s": {"300 K": [140, 140, 140, 180], "600 K": [150, 150, 150, 180], "900 K": [160, 160, 160, 190]}, "conductivity_over_relaxation_time_by_axis_1e18_per_ohm_m_s": {"a": {"300 K": [130, 130, 130, 120], "600 K": [130, 130, 130, 130], "900 K": [140, 140, 140, 140]}, "c": {"300 K": [170, 170, 180, 290], "600 K": [180, 180, 190, 290], "900 K": [200, 200, 210, 300]}}, "undoped_seebeck_coefficient_microvolt_per_K": {"300 K": -6, "600 K": -13, "900 K": -19}, "undoped_seebeck_coefficient_with_scattering_by_density_of_states_microvolt_per_K": {"300 K": 3, "600 K": -5, "900 K": -13}, "undoped_seebeck_coefficient_by_axis_microvolt_per_K": {"a": {"300 K": 4, "600 K": 10, "900 K": 17}, "c": {"300 K": -21, "600 K": -47, "900 K": -69}}, "undoped_conductivity_over_relaxation_time_1e18_per_ohm_m_s": {"300 K": 140, "600 K": 150, "900 K": 160}, "undoped_conductivity_over_relaxation_time_by_axis_1e18_per_ohm_m_s": {"a": {"300 K": 130, "600 K": 130, "900 K": 140}, "c": {"300 K": 170, "600 K": 180, "900 K": 200}}, "undoped_carriers_of_each_sign_per_cm3": {"300 K": 7.8e+20, "600 K": 8.3e+20, "900 K": 9.4e+20}, "fermi_level_above_the_conduction_band_bottom_eV": {"300 K": [0.55, 0.56, 0.57, 0.7], "600 K": [0.55, 0.55, 0.57, 0.69], "900 K": [0.55, 0.55, 0.57, 0.67]}, "conductivity_mass_in_electron_masses": {"300 K": [0.31, 0.31, 0.32, 0.35], "600 K": [0.32, 0.32, 0.32, 0.35], "900 K": [0.32, 0.33, 0.33, 0.35]}, "seebeck_mass_in_electron_masses": {"300 K": [0.68, 0.68, 0.72, 1.6], "600 K": [0.83, 0.84, 0.88, 1.4], "900 K": [0.97, 0.98, 1.0, 1.3]}, "highest_power_factor_over_relaxation_time_1e10_W_per_m_K2_s": {"300 K": 7.3, "600 K": 21, "900 K": 34}, "doping_at_that_power_factor_per_cm3": {"300 K": 1e+21, "600 K": 1e+21, "900 K": 1e+21}, "seebeck_coefficient_at_that_power_factor_microvolt_per_K": {"300 K": -20, "600 K": -34, "900 K": -42}, "overlap_of_these_bands_eV": 1.23}, "ground_state": {"method": "r²SCAN", "program": "dft", "energy_above_hull_meV_per_atom": 127, "magnetic_order": "none"}, "notes_on_the_results": {"notes": ["The bands are r²SCAN's, corrected by a fit to HSE06's own levels at 108 k-points. Near the edges the fit misses a point that is left out of it by about 22 meV, on average.", "The bands have an overlap of 1.23 eV, against an overlap of 1.09 eV in r²SCAN with spin–orbit coupling. A narrow gap or an overlap can change much with the method, and these results with it.", "Within 0.3 eV of their bottom, the conduction bands have minima at the zone-boundary point k = (0, 0, 1) (one valley) and at the zone-boundary point k = (0.5, 0.5, 0.5) (2 valleys, 0.25 eV higher). Here k is in the reciprocal axes of the conventional cell. Valleys with a barrier of under 15 meV between them count as one.", "BoltzTraP2 interpolated the bands from 697 k-points that symmetry leaves distinct, and misses further points in and around the overlap by about 3 meV.", "If the real crystal has a gap, even HSE06 may leave it too narrow or closed, since the structure was relaxed without one, which can move the bonds that set it.", "The undoped crystal's own electrons and holes change the coefficient by 10 μV/K or more up to 10²⁰ per cm³ at 300 K, up to 10²¹ at 600 K and up to 10²¹ at 900 K, and the second set's often at heavier doping and lower temperature too. Those values hang on the overlap, and on giving electrons and holes the same relaxation time.", "The undoped values hang on the overlap, and the coefficient above all on the assumption that electrons and holes have the same relaxation time. At 300 K the two sets disagree even in its sign, so the bands alone don't settle it.", "The highest power factor is sought among the dopings of 10¹⁷ to 10²¹ per cm³ that give the coefficient the carriers' own sign, and leave the Fermi level within 0.5 eV of the overlap. At 300, 600 and 900 K it is still rising at one of those limits. At 300, 600 and 900 K its coefficient is under 100 μV/K in size, so the carriers' own conduction of heat would leave a poor thermoelectric.", "The remaining notes are on the crystal's structure and ground state.", "Another structure of this formula, one from the Materials Project in space group Pnma, lies 58 meV per atom below the crystal."]}, "run_times": {"this_property": ["r²SCAN+SOC single point with band energies, 6 runs (3 atoms, 1,125 k-points): from 11 s (bands at 15 k-points) to 19 s (bands at 99 k-points) on 4 vCPUs (AMD EPYC), summing to 84 s.", "r²SCAN+SOC single point with band energies, 2 runs (3 atoms, 1,125 k-points): 10 s (bands at 280 k-points) and 11 s (bands at 260 k-points) on 16 vCPUs (AMD EPYC).", "Gaussian-process model of a hybrid's correction to the bands, 5 runs: 1 to 3 s each on 4 vCPUs (Intel Xeon), summing to 8 s.", "HSE06+SOC single point with band energies, 4 runs (3 atoms, 147 k-points, light settings): from 3.0 min (bands at 20 k-points) to 4.1 min (bands at 28 k-points) on 16 vCPUs, summing to 14 min.", "BoltzTraP2, band interpolation and Boltzmann transport (3 atoms, 6 bands, 697 irreducible k-points): 44 s on 4 vCPUs (Intel Xeon).", "BoltzTraP2, band interpolation and search for valleys (3 atoms, 6 bands, 697 irreducible k-points): 38 s on 4 vCPUs (Intel Xeon).", "Together these used 4.0 vCPU-hours."]}}